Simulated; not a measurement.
{"formula": "K2CrHf2S6", "space_group": "C2/m", "property": "band gap", "method": {"name": "HSE06, without phonons or spin–orbit coupling, but for the values that name the coupling", "program": "dft", "known_error": "In our tests on 44 magnetic insulators of 3d metals, HSE06 missed the measured gap, mostly an edge of absorption, by 0.7 eV on average, and was usually too wide."}, "notes": ["Whether the gap is direct is judged in the zone of the magnetic cell, which is twice as large as the crystal's primitive cell and folds its bands.", "HSE06 can open a false gap in a magnetic chalcogenide, pnictide or intermetallic compound of V, Cr, Fe, Co or Ni that is really a metal, or make a real gap far too wide: in one of our tests three times the measured one.", "That is with the moments along c, and is only an estimate, since a magnet's band edges may be other states in the two methods.", "The remaining notes are on the crystal's structure and ground state.", "r²SCAN can choose the wrong magnetic order, or give one to a crystal that really has none."], "values": {"band_gap_eV": 1.49, "gap_type": "indirect", "least_direct_gap_eV": 1.56, "band_gap_with_spin_orbit_eV": 1.49}, "structure": {"cell": {"a": 6.371, "b": 11.167, "c": 7.765, "beta": 105.42}, "sites": [["K", "4g", 0, 0.1614, 0], ["Cr", "2c", 0, 0, 0.5], ["Hf", "4h", 0, 0.33, 0.5], ["S", "4i", 0.2673, 0, 0.3194], ["S", "8j", 0.2369, 0.1699, 0.6929]], "relaxed_in": "r²SCAN", "starting_structure": "a calculated one from the Alexandria database"}, "ground_state": {"method": "r²SCAN", "program": "dft", "energy_above_hull_meV_per_atom": 0, "band_gap_eV": 0.46, "band_gap_with_spin_orbit_eV": 0.45, "magnetic_order": "antiferromagnetic"}, "notes_on_the_results": {"notes": ["Spin–orbit coupling doesn't change the gap in r²SCAN on this structure, and so is taken not to change HSE06's."]}, "run_times": {"this_property": ["HSE06 single point with band energies (22 atoms, 18 k-points, bands at 8 k-points, spin-polarised): 2.3 min on 16 vCPUs (Intel Xeon)."]}}